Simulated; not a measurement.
{"formula": "TlBiTe2", "space_group": "R-3m", "property": "relaxed structure and ground state", "method": {"name": "AM05", "program": "VASP 6.6.1", "in_general": "The crystal is relaxed with density functional theory in VASP, a plane-wave PAW code, using AM05, a GGA functional, with spin. DFT starts from a learned potential's guess (PET-MAD or PET-OMat) where that lies near the starting structure, and from the starting structure too where the guess goes far. A few collinear magnetic orders are tried wherever a moment survives, and the relaxation keeps the starting symmetry unless such an order lowers it. All this is at 0 K, for perfectly ordered crystals, without zero-point energy, spin–orbit coupling, a Hubbard U or long-range dispersion forces. VASP gives the energies, forces and stresses, and our own optimiser moves the atoms and the cell, with the stress corrected for the finite cutoff.", "caveats": ["Spin–orbit coupling, which is left out, may narrow or close this gap. In our tests on 266 insulators with bismuth, pooled over methods from PBE and r²SCAN to hybrids and G₀W₀, it took 0.45 eV off the gap in the median, and up to 1.7."]}, "structure": {"cell": {"a": 4.517, "c": 23.363}, "sites": [["Tl", "3a", 0, 0, 0], ["Bi", "3b", 0, 0, 0.5], ["Te", "6c", 0, 0, 0.2418]], "relaxed_in": "AM05", "starting_structure": "a calculated one from the Materials Project", "before_relaxation": {"space_group": "R-3m", "cell": {"a": 4.553, "c": 23.891}, "sites": [["Tl", "3a", 0, 0, 0], ["Bi", "3b", 0, 0, 0.5], ["Te", "6c", 0, 0, 0.2407]]}}, "values": {"volume_Å3_per_atom": 34.39, "density_g_per_cm3": 8.07, "formation_energy_eV_per_atom": -0.282, "band_gap_eV": 0.28, "least_direct_gap_eV": 0.33, "magnetic_order": "none"}, "measured": ["Measured at an unlisted temperature: a = 4.527 Å and c = 23.118 Å (Hockings and White, Acta Crystallographica 14, 328, 1961; COD 2310403). The relaxed volume is 0.6% larger. Only the cell is compared, since that entry's coordinates are uncertain."], "notes_on_the_results": {"notes": ["Relaxed TlBiTe₂: space group R-3m, 4 atoms in the primitive cell, 34.39 Å³ per atom, 8.07 g/cm³", "Neighbours: Tl has 6 Te at 3.37 Å [TlTe₆ octahedron, angles 84 to 96°]. Bi has 6 Te at 3.14 Å [BiTe₆ octahedron]. Te has 3 Bi at 3.14 Å and 3 Tl at 3.37 Å.", "Formation energy: −0.282 eV per atom, from hcp Tl (space group P6_3/mmc), rhombohedral Bi (space group R-3m) and trigonal Te (space group P3_121).", "Magnetism: no moments survive from a start with parallel spins.", "Band gap (AM05): 0.28 eV, indirect, from a point near k = (0.12, 0, 1.14) to Γ. The least direct gap is 0.33 eV, at Γ. Spin–orbit coupling, which is left out, may narrow or close this gap. In our tests on 266 insulators with bismuth, pooled over methods from PBE and r²SCAN to hybrids and G₀W₀, it took 0.45 eV off the gap in the median, and up to 1.7. Here k is in the reciprocal axes of the conventional cell."]}, "run_times": {"this_calculation": ["VASP, AM05 single point (4 atoms, 32 k-points, spin-polarised, light settings): 18 s on 16 vCPUs (Intel Xeon).", "The learned potential PET-OMat, finite-difference Hessian to precondition DFT's relaxation, 2 runs (4 atoms): 8 to 16 s each on 4 vCPUs (Intel Xeon).", "VASP, AM05 relaxation, 2 runs (4 atoms): 42 s (64 k-points, 4 steps) and 2.0 min (196 k-points, 3 steps) on 16 vCPUs (AMD EPYC).", "VASP, AM05 single point with band energies (4 atoms, 196 k-points, bands at 153 k-points): 56 s on 16 vCPUs (AMD EPYC).", "Together these used 65 vCPU-minutes."]}}